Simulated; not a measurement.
{"formula": "Ba2Pd6ZnIn", "space_group": "R-3", "property": "electric field gradients and quadrupole couplings", "method": {"name": "r²SCAN", "program": "our DFT code", "known_error": "In our tests on 74 crystals, 83 quadrupole couplings of various elements lay typically 10% from the measured ones, and within 25% four times in five, though small ones can be far off."}, "notes": ["The gradients are for atoms at rest. Vzz is the tensor's principal value of largest size. A coupling is the size of eQVzz/h, for the isotope's tabulated quadrupole moment Q (Stone, IAEA, INDC(NDS)-0833, 2021).", "Spin–orbit coupling is left out, which can move the gradients at and beside In. In our tests it moved some heavy elements' by next to nothing, and Bi's in Bi₂Se₃ by over half.", "The gradient at Pd is what is left of large parts that cancel. In our repeats of gradients over 0.3 × 10²¹ V/m² that passed our other checks, our DFT code's and VASP's sizes differed by over a quarter at 3 of 36 sites of Pd and 12 of 55 of Pt."], "caution": "Some of these results are doubtful; see the notes after them.", "values": {"sites": {"Ba": {"Vzz_1e21_V_per_m2": -7.65, "asymmetry": 0.0, "isotope": "137Ba", "quadrupole_coupling_size_MHz": 43.7, "highest_NQR_line_MHz": 21.8}, "Pd": {"Vzz_1e21_V_per_m2": 10.4, "asymmetry": 0.29, "isotope": "105Pd", "quadrupole_coupling_size_MHz": 166, "highest_NQR_line_MHz": 49.0}, "Zn": {"Vzz_1e21_V_per_m2": 11.1, "asymmetry": 0.0, "isotope": "67Zn", "quadrupole_coupling_size_MHz": 32.8, "highest_NQR_line_MHz": 9.85}, "In": {"Vzz_1e21_V_per_m2": -19.1, "asymmetry": 0.0, "Vzz_axis": "along c", "isotope": "115In", "quadrupole_coupling_size_MHz": 356, "highest_NQR_line_MHz": 59.4}}}, "structure": {"cell": {"a": 6.833, "c": 16.452}, "sites": [["Ba", "6c", 0, 0, 0.1996], ["Pd", "18f", 0.054, 0.2575, 0.6312], ["Zn", "3a", 0, 0, 0], ["In", "3b", 0, 0, 0.5]], "relaxed_in": "r²SCAN", "starting_structure": "a calculated one from the Alexandria database"}, "ground_state": {"method": "r²SCAN", "program": "our DFT code", "energy_above_hull_meV_per_atom": 80, "magnetic_order": "none"}, "notes_on_the_results": {"notes": ["By Löwdin's projections, In's p orbital along the axis of Vzz holds 0.84 electrons, and the two across it 0.66 each on average. These counts move charge from anions to cations, so they compare only between sites with like neighbours, and to about 0.03 electron. In our tests an imbalance of under 0.2 electron followed the gradient poorly.", "At Ba, Pd and Zn, a coarser mesh of k-points may change the gradient by up to a quarter, or by 0.04 × 10²¹ V/m² where it is small."]}, "run_times": {"this_property": ["Our DFT code, r²SCAN single point with electric field gradients, 2 runs (10 atoms): 28 s (10×10×10 k-mesh) and 71 s (12×12×12 k-mesh) on 16 vCPUs (Intel Xeon).", "Our DFT code, r²SCAN single point (10 atoms, 432 k-points): 12 s on 16 vCPUs (AMD EPYC).", "Together these used 30 vCPU-minutes."]}}